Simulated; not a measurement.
{"formula": "C12H8N4O14Pr2", "space_group": "C2/c", "property": "orbital make-up of the electronic states", "method": {"name": "r²SCAN+rVV10, with Löwdin's projections of the states", "program": "our DFT code", "known_error": "In our tests on 61 crystals, our DFT code and VASP agreed within 0.05 eV on a centre and 1 point on a share nine times in ten, but another choice of orbitals often changes a share by 10 to 60% of itself, and typically moves a centre by 0.1 eV, or by 0.3 for an early metal's d and 0.7 for a metal's p."}, "notes": ["Our DFT code projects the states on free atoms' orbitals, made orthogonal by Löwdin's method, and our own script averages over energy, so counts and shares are approximate.", "A shell's centre is the mean energy of the middle 80% of its filled states, over all its element's atoms, and its marks are the means around their 10% and 90% points. Its count includes its share of the bonds, so a formally empty shell has one too.", "Energies are from the valence-band top, and states are counted down to −12 eV. A shell may have gaps between its marks, so its centre is a mean and needn't be a level. Weight in a distant band can pull a mark far out, and the centre too.", "The shares of the highest filled and the lowest empty state are means over any states that are degenerate with them. Those within 0.3 eV can differ, since a flatter band nearby can outweigh that state.", "The rest of the states lies in shells that aren't named, such as most elements' outer s, or in no orbital, as between the atoms. Most metals' empty p shells aren't projected on, so their neighbours' counts and shares take in part of that weight.", "The d shell of Pr is wide enough to take in part of the neighbours' states, so its weight in the filled states can be too high.", "The remaining notes are on the crystal's structure and ground state.", "Pr is calculated as trivalent, with its 4f electrons held in the core, so their moment and levels are left out. Its PAW file is pslibrary's, regenerated with an added f projector that was set by agreement with VASP.", "Pr's filled 4f level can really lie above the anions' bands, and narrow the gap greatly.", "The gap in r²SCAN+rVV10 is usually too narrow, unless a real 4f level lies inside it."], "caution": "Some of these results are doubtful; see the notes after them.", "values": {"filled_shells": {"Pr 5d": {"electrons_per_atom": 1.1, "centre_eV": -3.91, "lower_mark_eV": -7.3, "upper_mark_eV": -1.2}, "C 2p": {"electrons_per_atom": 2.2, "centre_eV": -5.56, "lower_mark_eV": -10.3, "upper_mark_eV": -0.6}, "O 2p": {"electrons_per_atom": 4.7, "centre_eV": -3.13, "lower_mark_eV": -6.9, "upper_mark_eV": -0.7}, "N 2p": {"electrons_per_atom": 3.6, "centre_eV": -4.67, "lower_mark_eV": -10.1, "upper_mark_eV": -1.4}, "H 1s": {"electrons_per_atom": 0.5, "centre_eV": -6.93, "lower_mark_eV": -10.0, "upper_mark_eV": -4.3}}, "shares_within_0.3_eV_of_the_valence_band_top_percent": {"C 2p": 55, "O 2p": 38, "N 2p": 5, "the rest": 1}, "shares_within_0.3_eV_of_the_conduction_band_bottom_percent": {"C 2p": 52, "O 2p": 33, "N 2p": 7, "Pr 5d": 4, "the rest": 4}, "shares_of_the_highest_filled_state_percent": {"C 2p": 61, "O 2p": 32, "N 2p": 6, "the rest": 1}, "shares_of_the_lowest_empty_state_percent": {"C 2p": 56, "O 2p": 26, "N 2p": 10, "Pr 5d": 5, "the rest": 3}}, "structure": {"cell": {"a": 21.189, "b": 6.823, "c": 13.26, "beta": 103.52}, "sites": [["Pr", "8f", 0.1497, 0.0681, 0.1184], ["C", "8f", 0.0035, 0.0729, 0.9564], ["C", "8f", 0.0899, 0.47, 0.2669], ["C", "8f", 0.133, 0.3845, 0.4284], ["C", "8f", 0.1388, 0.2331, 0.3612], ["C", "8f", 0.1575, 0.4212, 0.5408], ["C", "8f", 0.1699, 0.038, 0.3784], ["O", "8f", 0.046, 0.1098, 0.613], ["O", "8f", 0.0594, 0.1424, 0.9639], ["O", "8f", 0.1587, 0.4037, 0.0699], ["O", "8f", 0.1705, 0.0585, 0.7966], ["O", "8f", 0.1761, 0.2803, 0.6021], ["O", "8f", 0.1936, 0.026, 0.9673], ["O", "8f", 0.2348, 0.3899, 0.8026], ["N", "8f", 0.1014, 0.469, 0.8658], ["N", "8f", 0.112, 0.29, 0.2609], ["H", "8f", 0.0666, 0.4382, 0.7025], ["H", "8f", 0.0877, 0.3378, 0.8923], ["H", "8f", 0.2179, 0.3937, 0.7273], ["H", "8f", 0.2128, 0.2717, 0.8207]], "relaxed_in": "r²SCAN+rVV10", "starting_structure": "a measured one from the Crystallography Open Database"}, "ground_state": {"method": "r²SCAN+rVV10", "program": "our DFT code", "energy_above_hull_meV_per_atom": 118, "magnetic_order_without_4f_moments": "none"}, "notes_on_the_results": {"notes": ["What a shell has below the lowest energy that is counted, as in the 2s bands of N, O and F, is left out, so its count can be short. That limit may run through a band here, so the marks and centres of C 2p and N 2p may depend on it."]}, "run_times": {"this_property": ["Our DFT code, r²SCAN+rVV10 single point with density of states (80 atoms, 48 k-points, 405-point k-mesh for the density of states): 8.4 min on 16 vCPUs (AMD EPYC)."]}}